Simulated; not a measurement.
{"material": "amorphous SiO₂/largely crystalline HfO₂ with an oxide layer of 50% B and 50% Y", "family": "dipole layers between amorphous silica and largely crystalline hafnia", "design": {"dopant": "B", "codopant": "Y", "share": 50}, "added_cations_1e14_per_cm2": {"B": 3.63, "Y": 3.63}, "method": "Learned potentials made this structure. NEP89 quenched the two films, and PET-MAD relaxed them, and then, with every mass set to 25 u, melted the middle of the stack at 5000 K, held it at 3200 K for 4.5 ps, cooled it to 1400 K in 9 ps and then to 100 K, and relaxed it. r²SCAN at 500 eV (PAW, Γ point, dipole correction) then relaxed it for up to 12 steps, towards 0.12 eV/Å. Atoms tagged 0 stayed where the potentials put them, and those tagged 2 moved as one body. The undoped stacks' and crystalline oxides' values were calculated beforehand in the DFT code, with the same PAW files. A threshold shift is the vacuum step of a blank, which is the same stack with a layer of HfO₂, less this stack's.", "check_against_measurements": "This method missed its check: for six elements, differences between mean shifts were 0.32 V off, where 0.25 was allowed and predicting no change gives 0.44. That supports a large change's direction, and not its size. The other quantities are unchecked. No measured shift was compared for B. Measured with Y alone, in other stacks: −0.14 V for 0.1 nm of its oxide, and −0.22 V for 0.7 nm (Zheng et al., IEEE Transactions on Electron Devices, 2022).", "limits": "There is no silicon channel, gate metal or fixed charge, and the layer was put at the interface by hand. The potentials have no explicit long-range electrostatics. PET-MAD's energies favour large dipoles more than r²SCAN's do, so it probably exaggerates differences between layers. The slab's free faces can set its gap. The melt's height is fixed by an assumed volume for each oxide, which the added thickness mostly repeats.", "note": "This is one small glass. Its step scatters from glass to glass by 0.6 to 1.2 V, depending on the layer, so only the mean of many is a prediction. A state's shares are as the DFT code divides it among the atoms, and another division would give other shares.", "zero_of_the_shifts": "The blank only adds HfO₂ to HfO₂, which should shift nothing, yet its vacuum step lies 0.26 ± 0.05 V from that of the stack with no layer, for an unknown cause. So the zero of these shifts is unsure by about that much, and those from the blank were mostly more negative than the measured ones. This layer's mean shift is negative from the blank and positive from the stack with no layer, so the calculation doesn't show which way it moves a threshold.", "threshold_shift_of_all_cells_V": {"mean": -0.194, "standard_error": 0.08, "cells": 128, "mean_from_the_stack_with_no_layer": 0.071}, "r2SCAN": {"vacuum_step_hafnia_less_silica_eV": -1.469, "slab_gap_eV": 4.043, "highest_filled_state_shares": {"O": 0.94, "Si": 0.02, "Hf": 0.02, "Y": 0.01, "B": 0.01}, "lowest_empty_state_shares": {"O": 0.4, "Si": 0.0, "Hf": 0.6, "Y": 0.0, "B": 0.0}, "threshold_shift_V": -0.101, "largest_force_left_eV_per_angstrom": 0.116, "dopants": {"B": {"effective_coordination_number": 2.99, "oxygen_bond_angstrom": 1.366, "share_of_its_oxygens_on_Si": 0.36, "share_of_its_oxygens_on_Hf": 0.27}, "Y": {"effective_coordination_number": 5.0, "oxygen_bond_angstrom": 2.258, "share_of_its_oxygens_on_Si": 0.44, "share_of_its_oxygens_on_Hf": 0.44}}, "Si_O_Si_bridges": 43, "oxygens_on_one_Si": 10, "O_O_bonds": 0}, "structure_from_the_learned_potentials": {"cell_angstrom": [10.5, 10.5, 29.0], "elements": "O Si Si O O Si Si O O Si O O O O O O Si Si O O O O O Si O O O O O Si O O Si Si Si O O O O O Si O Si O O Si O Si O O O O O O Si Si Si O Si O Si O O O O O Si Si Si O O O O O O O Hf O O Hf Hf O Hf O Hf O O Hf O O O Hf O O Hf O Hf O O Hf O O O O Hf O O O Hf Hf O O O Hf O Hf O Hf O O O Hf O Hf O Hf O O O Hf O O Hf O O Hf O Hf O O O Hf O O O O O O O O Y O B B Y B O O O O O Y Y B", "tags": "01110110100100100000110011110000010110001101001101000110001101001101100012212112121121211212222111121122221221122221211121122112121112212211212211111111111111111111", "positions_angstrom": [[3.617, 1.126, 7.39], [0.289, 3.052, 10.682], [8.424, 1.614, 11.776], [8.213, 0.969, 10.3], [2.63, 7.328, 5.563], [5.694, 4.097, 14.447], [2.796, 1.644, 11.39], [6.095, 4.151, 5.8], [9.855, 8.401, 12.38], [1.507, 3.139, 6.186], [9.418, 0.23, 6.017], [1.378, 7.426, 9.908], [2.141, 4.634, 5.947], [0.182, 6.115, 6.009], [5.972, 3.064, 10.252], [10.441, 2.784, 5.854], [6.279, 2.517, 5.991], [1.749, 6.162, 6.339], [7.219, 9.412, 6.869], [8.988, 1.961, 7.94], [1.722, 1.208, 14.768], [9.428, 2.928, 11.636], [2.459, 2.173, 5.289], [8.832, 9.543, 6.97], [5.571, 4.174, 12.786], [4.063, 8.867, 10.674], [9.885, 6.248, 11.161], [2.501, 0.162, 11.931], [9.32, 8.074, 6.574], [2.61, 7.685, 8.659], [4.846, 8.746, 6.33], [6.202, 2.205, 7.589], [6.778, 5.261, 6.791], [10.127, 6.817, 12.653], [9.443, 6.507, 6.945], [0.153, 1.653, 9.792], [6.965, 2.038, 12.368], [1.699, 2.822, 7.781], [9.465, 6.393, 8.577], [7.808, 2.2, 5.539], [9.269, 9.495, 13.409], [5.844, 6.968, 11.203], [3.26, 8.761, 6.107], [0.494, 4.476, 9.876], [5.09, 1.649, 5.274], [9.194, 1.832, 6.315], [3.011, 1.517, 9.81], [3.466, 9.334, 12.146], [9.324, 9.931, 8.468], [1.068, 6.419, 13.306], [3.969, 6.852, 8.973], [2.619, 8.9, 7.584], [6.53, 4.688, 8.291], [1.615, 2.743, 11.617], [5.662, 2.853, 11.818], [3.077, 2.262, 8.417], [6.088, 8.315, 7.236], [6.265, 6.781, 6.746], [0.185, 6.179, 9.75], [9.021, 0.489, 12.761], [3.602, 1.123, 5.759], [4.221, 2.114, 12.084], [8.343, 5.433, 6.446], [1.749, 6.509, 7.947], [7.803, 8.858, 13.846], [10.298, 9.686, 14.586], [5.746, 3.326, 8.668], [9.334, 0.937, 9.133], [5.045, 7.68, 10.03], [5.972, 8.356, 8.869], [3.092, 10.142, 5.256], [4.138, 3.494, 8.517], [4.315, 9.466, 19.451], [0.272, 7.96, 21.72], [0.321, 9.711, 23.675], [9.531, 9.52, 19.528], [1.687, 9.709, 22.2], [3.675, 4.183, 18.809], [6.658, 0.965, 18.15], [6.936, 2.702, 22.219], [0.313, 7.916, 19.655], [5.524, 0.957, 21.73], [7.855, 2.755, 18.308], [3.726, 1.344, 18.721], [9.527, 4.453, 23.311], [1.759, 8.008, 18.179], [8.38, 9.707, 23.74], [10.297, 4.596, 19.438], [2.964, 6.179, 16.295], [8.047, 4.452, 21.932], [2.607, 2.86, 16.15], [6.936, 6.203, 22.218], [3.122, 9.707, 23.734], [8.381, 6.207, 23.74], [1.686, 2.708, 22.197], [9.203, 1.085, 18.041], [5.71, 7.932, 19.532], [1.238, 4.537, 18.033], [6.474, 4.156, 17.932], [6.939, 9.704, 22.214], [3.584, 9.909, 16.497], [6.78, 9.716, 20.112], [5.566, 2.703, 23.691], [5.52, 4.452, 21.732], [1.686, 6.209, 22.2], [2.802, 7.96, 21.916], [6.555, 8.471, 17.761], [8.05, 7.954, 21.927], [9.526, 7.955, 23.31], [5.514, 4.646, 19.511], [6.704, 6.222, 20.112], [5.521, 7.948, 21.731], [8.38, 2.702, 23.744], [9.528, 0.956, 23.309], [5.566, 6.201, 23.691], [2.749, 9.885, 18.221], [0.27, 4.458, 21.719], [5.378, 0.813, 19.661], [7.093, 4.803, 14.706], [5.929, 7.391, 14.917], [0.323, 2.708, 23.676], [2.419, 2.793, 18.147], [6.404, 2.707, 20.054], [4.269, 4.456, 23.312], [5.565, 9.705, 23.681], [2.622, 6.06, 18.22], [9.568, 6.442, 19.286], [2.804, 0.957, 21.914], [9.163, 4.164, 17.629], [4.269, 7.956, 23.312], [1.253, 0.87, 17.851], [4.399, 6.539, 19.026], [0.066, 0.994, 19.608], [2.8, 4.461, 21.916], [0.322, 6.207, 23.677], [7.988, 9.902, 18.327], [0.275, 0.962, 21.718], [4.27, 0.955, 23.311], [1.471, 9.861, 20.071], [1.355, 2.613, 19.95], [8.053, 0.955, 21.924], [6.767, 8.946, 15.62], [3.123, 2.708, 23.727], [3.123, 6.21, 23.732], [5.653, 2.52, 14.927], [2.461, 8.166, 12.628], [9.234, 2.832, 19.847], [4.458, 4.771, 15.181], [9.05, 6.131, 13.661], [6.242, 0.4, 15.412], [10.152, 0.709, 15.958], [3.337, 6.395, 13.932], [1.562, 2.414, 15.364], [2.297, 7.019, 13.307], [3.898, 0.662, 14.819], [6.694, 1.695, 15.413], [4.488, 9.757, 13.302], [0.273, 2.934, 15.398], [7.902, 2.192, 15.845], [8.546, 9.504, 16.489], [1.518, 6.178, 20.079], [9.074, 4.349, 15.443], [6.885, 6.742, 13.171], [3.572, 5.815, 15.146]]}, "structure_after_r2SCAN": {"cell_angstrom": [10.5, 10.5, 29.0], "elements": "O Si Si O O Si Si O O Si O O O O O O Si Si O O O O O Si O O O O O Si O O Si Si Si O O O O O Si O Si O O Si O Si O O O O O O Si Si Si O Si O Si O O O O O Si Si Si O O O O O O O Hf O O Hf Hf O Hf O Hf O O Hf O O O Hf O O Hf O Hf O O Hf O O O O Hf O O O Hf Hf O O O Hf O Hf O Hf O O O Hf O Hf O Hf O O O Hf O O Hf O O Hf O Hf O O O Hf O O O O O O O O Y O B B Y B O O O O O Y Y B", "tags": "01110110100100100000110011110000010110001101001101000110001101001101100012212112121121211212222111121122221221122221211121122112121112212211212211111111111111111111", "positions_angstrom": [[3.617, 1.126, 7.39], [0.283, 3.127, 10.642], [8.436, 1.736, 11.792], [8.258, 0.974, 10.362], [2.63, 7.328, 5.563], [5.576, 4.398, 14.269], [2.782, 1.739, 11.369], [6.095, 4.151, 5.8], [9.924, 8.624, 12.292], [1.507, 3.139, 6.186], [9.418, 0.23, 6.017], [1.381, 7.473, 9.885], [2.141, 4.634, 5.947], [0.182, 6.115, 6.009], [5.986, 3.038, 10.231], [10.441, 2.784, 5.854], [6.279, 2.517, 5.991], [1.749, 6.162, 6.339], [7.219, 9.412, 6.869], [8.988, 1.961, 7.94], [1.68, 1.627, 14.463], [9.417, 3.048, 11.58], [2.459, 2.173, 5.289], [8.832, 9.543, 6.97], [5.398, 4.307, 12.621], [3.988, 8.948, 10.56], [9.843, 6.393, 11.107], [2.494, 0.287, 11.98], [9.32, 8.074, 6.574], [2.61, 7.685, 8.659], [4.846, 8.746, 6.33], [6.202, 2.205, 7.589], [6.778, 5.261, 6.791], [10.134, 7.029, 12.553], [9.443, 6.507, 6.945], [0.154, 1.701, 9.79], [6.974, 2.184, 12.376], [1.699, 2.822, 7.781], [9.465, 6.393, 8.577], [7.808, 2.2, 5.539], [9.349, 9.659, 13.393], [5.767, 7.067, 11.202], [3.26, 8.761, 6.107], [0.499, 4.559, 9.868], [5.09, 1.649, 5.274], [9.194, 1.832, 6.315], [3.013, 1.517, 9.809], [3.442, 9.423, 12.048], [9.324, 9.931, 8.468], [1.054, 6.542, 13.181], [3.969, 6.852, 8.973], [2.619, 8.9, 7.584], [6.53, 4.688, 8.291], [1.629, 2.858, 11.557], [5.644, 2.936, 11.792], [3.077, 2.262, 8.417], [6.088, 8.315, 7.236], [6.265, 6.781, 6.746], [0.184, 6.238, 9.727], [9.094, 0.728, 12.878], [3.602, 1.123, 5.759], [4.223, 2.146, 12.08], [8.343, 5.433, 6.446], [1.749, 6.509, 7.947], [7.841, 9.07, 13.715], [10.366, 9.831, 14.589], [5.746, 3.326, 8.668], [9.34, 0.945, 9.145], [4.997, 7.734, 10.0], [5.972, 8.356, 8.869], [3.092, 10.142, 5.256], [4.138, 3.494, 8.517], [4.103, 10.119, 19.148], [0.051, 8.623, 21.376], [0.1, 10.374, 23.331], [9.329, 10.143, 19.213], [1.466, 10.373, 21.856], [3.495, 4.82, 18.446], [6.439, 1.599, 17.804], [6.714, 3.366, 21.875], [0.104, 8.532, 19.305], [5.303, 1.621, 21.386], [7.66, 3.358, 18.021], [3.504, 1.976, 18.398], [9.306, 5.117, 22.967], [1.564, 8.636, 17.845], [8.158, 10.37, 23.397], [10.126, 5.194, 19.097], [2.902, 6.682, 15.98], [7.826, 5.116, 21.588], [2.398, 3.428, 15.8], [6.714, 6.867, 21.874], [2.901, 10.371, 23.391], [8.16, 6.87, 23.396], [1.465, 3.372, 21.854], [9.011, 1.693, 17.72], [5.481, 8.576, 19.223], [1.055, 5.187, 17.667], [6.34, 4.807, 17.61], [6.718, 10.368, 21.87], [3.503, 10.401, 16.241], [6.57, 10.379, 19.777], [5.344, 3.366, 23.347], [5.299, 5.116, 21.388], [1.464, 6.873, 21.856], [2.58, 8.623, 21.572], [6.372, 9.065, 17.482], [7.829, 8.618, 21.583], [9.304, 8.619, 22.966], [5.327, 5.303, 19.15], [6.496, 6.883, 19.781], [5.3, 8.612, 21.388], [8.159, 3.366, 23.4], [9.307, 1.619, 22.965], [5.345, 6.864, 23.347], [2.551, 10.517, 17.9], [0.049, 5.121, 21.375], [5.16, 1.465, 19.319], [7.008, 5.079, 14.379], [5.931, 7.636, 14.828], [0.102, 3.372, 23.332], [2.233, 3.44, 17.775], [6.195, 3.354, 19.715], [4.048, 5.12, 22.969], [5.344, 10.368, 23.338], [2.435, 6.702, 17.874], [9.384, 7.041, 18.957], [2.583, 1.62, 21.57], [9.025, 4.695, 17.305], [4.048, 8.619, 22.969], [1.057, 1.477, 17.501], [4.203, 7.181, 18.684], [-0.119, 1.62, 19.258], [2.579, 5.125, 21.573], [0.1, 6.87, 23.333], [7.787, 10.538, 18.018], [0.054, 1.626, 21.375], [4.049, 1.619, 22.967], [1.27, 10.504, 19.737], [1.131, 3.287, 19.578], [7.831, 1.618, 21.58], [6.653, 9.307, 15.39], [2.902, 3.371, 23.383], [2.902, 6.873, 23.388], [5.493, 2.86, 14.82], [2.328, 8.35, 12.474], [9.016, 3.452, 19.55], [4.446, 5.147, 15.087], [9.046, 6.435, 13.592], [6.166, 0.738, 15.029], [9.961, 1.148, 15.596], [3.37, 6.595, 13.638], [1.44, 2.839, 15.014], [2.26, 7.175, 13.114], [3.817, 0.938, 14.445], [6.594, 2.036, 15.136], [4.519, 9.787, 13.17], [0.119, 3.288, 15.005], [7.81, 2.549, 15.492], [8.392, 10.02, 16.234], [1.328, 6.823, 19.745], [9.012, 4.739, 15.137], [6.877, 7.028, 13.08], [3.568, 6.176, 14.923]]}, "run_times": ["melt and quench of 2 cells with the learned potential PET-MAD, 64 runs (164 atoms): 2,114 to 5,485 s each on 4 vCPUs (AMD EPYC, Intel Xeon).", "r²SCAN relaxation, 128 runs (164 atoms): 118 to 1,173 s each on 16 vCPUs (AMD EPYC, Intel Xeon).", "HSE06 single point, 4 runs (164 atoms): 602 to 1,145 s each on 16 vCPUs (Intel Xeon)."]}